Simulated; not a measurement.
{"formula": "Li2CdGeS4", "space_group": "Pmn2_1", "property": "the band gap as a Kohn–Sham gap plus an explicit derivative discontinuity", "method": {"name": "the GLLB-SC potential, starting from the crystal as relaxed in r²SCAN", "program": "GPAW 26.7.0", "run_in": "GLLB-SC", "in_general": "Kuisma and colleagues' potential (2010) models exact exchange, and jumps when an electron is added. It runs self-consistently on the ground state's structure, in any antiferromagnetic order, without spin–orbit coupling. Against measured gaps (Tran and Blaha's list, 2017), at measured cells, ours err by 0.35 eV without bias for 29 common s–p semiconductors. They average 0.8 eV too high for 19 wide-gap insulators, and 0.9 too low for four copper(I) compounds. GPAW gives the levels and the discontinuity, and our own scripts find the band edges. Any check in JDFTx uses pseudopotentials from an atomic solver of our own, since it can't read GPAW's files."}, "values": {"band_gap_in_GLLB-SC_in_eV": 4.09, "excess_of_the_least_direct_gap_over_the_band_gap_in_GLLB-SC_in_eV": 0}, "structure": {"cell": {"a": 7.775, "b": 6.856, "c": 6.403}, "sites": [["Li", "4b", 0.2462, 0.1703, 0], ["Cd", "2a", 0, 0.3513, 0.4987], ["Ge", "2a", 0, 0.6738, 1.001], ["S", "2a", 0, 0.365, 0.8981], ["S", "2a", 0, 0.6926, 0.3473], ["S", "4b", 0.2289, 0.8319, 0.8797]], "relaxed_in": "r²SCAN", "starting_structure": "a measured one from the Crystallography Open Database"}, "notes_on_the_results": {"notes": ["Band gap in GLLB-SC, by GPAW, on the structure that r²SCAN gave: 4.09 eV, direct, at Γ.", "The Kohn–Sham levels lie 2.86 eV apart, and the derivative discontinuity raises the empty ones by 1.23 eV.", "Band gap in r²SCAN itself, by our DFT code in the ground state: 2.83 eV, direct, at Γ."]}, "run_times": {"this_calculation": ["GPAW, GLLB-SC ground state and band-edge search (16 atoms, 36 k-points): 2.2 min on 16 vCPUs (Intel Xeon)."]}}